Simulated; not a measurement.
{"formula": "Ni7InP2", "space_group": "I4/mmm", "property": "plasma frequency and Fermi velocity", "method": {"name": "r²SCAN", "program": "The DFT code and BoltzTraP2 26.3.1", "known_error": "In our tests on 28 metals, its plasma frequencies missed the measured ones by 13% in the median and were mostly too high, most of all in the magnets Fe and FeSn, at 1.7 and 2.6 times the measured."}, "notes": ["BoltzTraP2 interpolated the bands from 975 irreducible k-points. The sums over the Fermi surface are at 300 K, without spin–orbit coupling. The plasma frequency is Drude's, unscreened. All electrons are taken to have one mean free path λ, which isn't calculated. Correlations that make electrons heavier are left out."], "structure": {"cell": {"a": 3.661, "c": 17.936}, "sites": [["Ni", "2a", 0, 0, 0], ["Ni", "4d", 0, 0.5, 0.25], ["Ni", "8g", 0, 0.5, 0.1069], ["In", "2b", 0, 0, 0.5], ["P", "4e", 0, 0, 0.1746]], "relaxed_in": "r²SCAN", "starting_structure": "a calculated one from the Alexandria database"}, "values": {"plasma_frequency_eV": 4.07, "rms_fermi_velocity_1e5_m_per_s": 3.59, "resistivity_times_mean_free_path_1e-16_ohm_m2": 13.0, "lowest_plasma_frequency_eV": 4.0, "highest_plasma_frequency_eV": 4.1, "resistivity_times_mean_free_path_along_best_axis_1e-16_ohm_m2": 12.1, "resistivity_times_mean_free_path_along_worst_axis_1e-16_ohm_m2": 15.2}, "ground_state": {"method": "r²SCAN", "program": "dft", "energy_above_hull_meV_per_atom": 20, "magnetic_order": "none"}, "notes_on_the_results": {"notes": ["The plasma frequency is 4.10 eV in the ab plane and 4.00 along c, with a root mean square of 4.07. On their own k-mesh, these sums have 0.59 states per eV and atom at the Fermi level.", "The resistivity times λ is 12.1 × 10⁻¹⁶ Ω m² in the ab plane and 15.2 along c, with a harmonic mean of 13.0."]}, "run_times": {"this_property": ["r²SCAN single point with band energies (10 atoms, 512 k-points, bands at 72 k-points): 17 s on 4 vCPUs (AMD EPYC).", "r²SCAN single point with band energies, 6 runs (10 atoms, 512 k-points): from 9 s (bands at 180 k-points) to 25 s (bands at 975 k-points) on 16 vCPUs, summing to 92 s.", "BoltzTraP2, band interpolation and Boltzmann transport, 4 runs (10 atoms, 10 bands): from 5 s (72 irreducible k-points) to 13 s (975 irreducible k-points) on 4 vCPUs (AMD EPYC), summing to 33 s.", "Together these used 28 vCPU-minutes."]}}